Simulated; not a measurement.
{"material": "amorphous CaHfO₃ on Si", "family": "amorphous insulators on silicon, germanium and other cubic channels", "design": {"channel": "Si", "host": "Hf", "guest": "Ca", "share": 0.5, "nitrogen": 0}, "what": "one cell of amorphous CaHfO₃", "formula": "Ca21Hf21O63", "method": "Quenched from the melt with the learned potential PET-MAD, which also gave the vibrations, and relaxed with its cell in r²SCAN (our DFT code). The gap with vibrations is from one snapshot, so its difference from the gap at rest is noisy. A gap is at Γ. It passes over one filled level for every 20 anions, and up to as many empty ones that are spread over fewer than ten atoms. The optical permittivity is from r²SCAN in VASP.", "check_against_measurements": {"summary": "This method failed its check, against internal photoemission from one group on 12 channels and photoemission from seven groups on silicon. Between channels, a change in the insulator's conduction edge over the channel's valence edge was 0.68 eV off (root mean square), where 0.5 was allowed and predicting no change gives 0.70. A change of insulator was 0.69 eV off for electrons, against 0.64, and 0.87 for holes, against 0.92. Without silica, both were about twice as far off as predicting no change. Against internal photoemission, the conduction edges of insulators other than silica lay 0.5 eV too low on silicon, on average, and 0.5 eV too high on germanium. Barriers for holes were 0.7 eV too high on average, and Al₂O₃'s and HfO₂'s on silicon 0.9 to 2.3 eV too high. Nine of the alloy channels weren't compared, SiGe among them. The channel's gap, which the barrier for electrons subtracts, is unchecked, as are the density, the permittivity and the bonds.", "properties": {}}, "caveats": ["By our own rule, a cell is partly crystallised if its cations' strongest Bragg peak is over half a perfect crystal's. Glassy ones have 0.15 to 0.4 of it, and some lie between.", "The hybrid's gaps of these glasses can miss those of real films by about 2 eV either way. Silica's is 9.9 eV against a measured 8.9 (Afanas'ev and Stesmans, 2000)."], "quench_ps": 14.4, "partly_crystallised": false, "density_g_cm3": 5.906, "optical_permittivity_zz": 3.466, "gap_ev": {"r2scan": 4.228, "hse06": 5.212, "dielectric_dependent_pbe0": 6.303, "dielectric_dependent_pbe0_with_vibrations": 6.033}, "cations": {"Ca": {"anions_around": 5.714, "median_bond_angstrom": 2.38}, "Hf": {"anions_around": 5.667, "median_bond_angstrom": 2.068}}, "largest_force_left_ev_angstrom": 0.039, "structure_from_learned_potential": {"lattice_angstrom": [[11.666, 0.0, 0.0], [0.0, 11.666, 0.0], [0.0, 0.0, 11.666]], "sites_fractional": [["O", 0.8996, 0.7207, 0.3821], ["Ca", 0.9551, 0.8713, 0.0778], ["Hf", 0.4001, 0.1474, 0.0679], ["Hf", 0.6254, 0.685, 0.6336], ["Ca", 0.7415, 0.6175, 0.0124], ["Ca", 0.8482, 0.5479, 0.7416], ["O", 0.0863, 0.7303, 0.9937], ["O", 0.0561, 0.1492, 0.5337], ["O", 0.2609, 0.1045, 0.4095], ["O", 0.811, 0.4749, 0.3993], ["O", 0.1823, 0.8779, 0.7911], ["O", 0.9124, 0.5279, 0.9366], ["Hf", 0.8267, 0.5932, 0.2809], ["Hf", 0.5089, 0.7371, 0.9133], ["O", 0.8299, 0.0169, 1.0], ["Hf", 0.1341, 0.5294, 0.606], ["Ca", 0.66, 0.0066, 0.0665], ["Hf", 0.0179, 0.5784, 0.0819], ["Ca", 0.94, 0.0476, 0.4119], ["Ca", 0.6949, 0.1255, 0.6304], ["O", 0.7402, 0.7879, 0.5583], ["O", 0.9087, 0.7419, 0.7399], ["O", 0.9721, 0.591, 0.5884], ["O", 0.3898, 0.8005, 0.0333], ["O", 0.0612, 0.2053, 0.817], ["Ca", 0.3306, 0.7776, 0.6901], ["Hf", 0.2976, 0.6941, 0.1376], ["O", 0.3384, 0.0814, 0.907], ["O", 0.4741, 0.6992, 0.5699], ["Hf", 0.1966, 0.2529, 0.4743], ["O", 0.3007, 0.2786, 0.0541], ["O", 0.4813, 0.1228, 0.6837], ["Hf", 0.6331, 0.0973, 0.3306], ["O", 0.8827, 0.1115, 0.7244], ["O", 0.2983, 0.037, 0.1399], ["Hf", 0.4739, 0.3129, 0.3349], ["O", 0.5516, 0.4723, 0.3947], ["Ca", 0.2332, 0.9403, 0.9809], ["Hf", 0.0617, 0.7679, 0.8275], ["O", 0.8376, 0.2789, 0.5332], ["O", 0.715, 0.5022, 0.1703], ["O", 0.6479, 0.8197, 0.9981], ["O", 0.6969, 0.5374, 0.6069], ["Hf", 0.5016, 0.0354, 0.8261], ["Ca", 0.2297, 0.4235, 0.1644], ["O", 0.0536, 0.0531, 0.0477], ["O", 0.3651, 0.3276, 0.463], ["O", 0.303, 0.4913, 0.6463], ["O", 0.4123, 0.6397, 0.8131], ["Ca", 0.1531, 0.1603, 0.1919], ["Hf", 0.9602, 0.2475, 0.6489], ["O", 0.1395, 0.4224, 0.8198], ["O", 0.0765, 0.4179, 0.0506], ["O", 0.4468, 0.4178, 0.2009], ["Hf", 0.2829, 0.5224, 0.8296], ["Ca", 0.1059, 0.7197, 0.3443], ["O", 0.4206, 0.6552, 0.2493], ["Ca", 0.4564, 0.4346, 0.0066], ["Hf", 0.8865, 0.1201, 0.1442], ["O", 0.9665, 0.5091, 0.2338], ["O", 0.4772, 0.1745, 0.2286], ["O", 0.6563, 0.6929, 0.8041], ["Ca", 0.7725, 0.8681, 0.8356], ["O", 0.3038, 0.9333, 0.5793], ["O", 0.0819, 0.37, 0.553], ["O", 0.1627, 0.6452, 0.7452], ["O", 0.7269, 0.145, 0.19], ["O", 0.9075, 0.3728, 0.7554], ["O", 0.7468, 0.0367, 0.4404], ["O", 0.6301, 0.2667, 0.387], ["Ca", 0.5489, 0.7899, 0.1649], ["Hf", 0.5658, 0.5486, 0.2361], ["Ca", 0.4341, 0.3336, 0.659], ["Hf", 0.952, 0.0866, 0.8922], ["O", 0.3845, 0.3834, 0.8398], ["O", 0.5471, 0.6082, 0.0484], ["O", 0.9745, 0.1867, 0.272], ["O", 0.4957, 0.062, 0.4362], ["O", 0.1682, 0.3163, 0.317], ["O", 0.8824, 0.688, 0.1248], ["O", 0.6651, 0.6889, 0.2848], ["O", 0.2387, 0.8191, 0.238], ["O", 0.9705, 0.9129, 0.8703], ["Ca", 0.3816, 0.5648, 0.4733], ["Ca", 0.3582, 0.9685, 0.3056], ["Ca", 0.7483, 0.8545, 0.3558], ["Hf", 0.375, 0.0778, 0.553], ["O", 0.8902, 0.9656, 0.2334], ["O", 0.6616, 0.0069, 0.7831], ["O", 0.1933, 0.6118, 0.4736], ["O", 0.0112, 0.8781, 0.5271], ["O", 0.2994, 0.5521, 0.008], ["O", 0.4594, 0.8702, 0.8134], ["Ca", 0.9672, 0.3622, 0.3632], ["Ca", 0.2478, 0.2411, 0.8366], ["O", 0.6176, 0.3093, 0.6261], ["O", 0.1578, 0.607, 0.1888], ["Ca", 0.1254, 0.9914, 0.6356], ["Hf", 0.6987, 0.3886, 0.5037], ["Hf", 0.9959, 0.3655, 0.9072], ["Hf", 0.91, 0.7478, 0.5583], ["O", 0.5944, 0.9467, 0.2489], ["O", 0.2711, 0.1978, 0.632], ["O", 0.9133, 0.2317, 0.9935], ["O", 0.5444, 0.1199, 0.9744]]}, "structure_after_r2scan": {"lattice_angstrom": [[11.942, 0.041, 0.023], [0.041, 11.828, 0.207], [0.023, 0.207, 11.146]], "sites_fractional": [["O", 0.8917, 0.7276, 0.3833], ["Ca", 0.9663, 0.8725, 0.0912], ["Hf", 0.3968, 0.1393, 0.0719], ["Hf", 0.6264, 0.6863, 0.6314], ["Ca", 0.7409, 0.6315, 0.0066], ["Ca", 0.8494, 0.5489, 0.7382], ["O", 0.0884, 0.7233, 0.9936], ["O", 0.0506, 0.1544, 0.5379], ["O", 0.2338, 0.0998, 0.4046], ["O", 0.8092, 0.4755, 0.4028], ["O", 0.1916, 0.8752, 0.7877], ["O", 0.9122, 0.5248, 0.939], ["Hf", 0.8192, 0.6019, 0.2853], ["Hf", 0.5097, 0.7398, 0.9097], ["O", 0.8456, 0.0123, 0.0045], ["Hf", 0.1365, 0.5268, 0.6094], ["Ca", 0.6693, 0.0165, 0.0393], ["Hf", 0.0153, 0.5768, 0.0812], ["Ca", 0.9267, 0.0558, 0.4286], ["Ca", 0.6973, 0.1353, 0.6369], ["O", 0.7451, 0.7938, 0.5715], ["O", 0.9126, 0.7367, 0.7498], ["O", 0.984, 0.6014, 0.5839], ["O", 0.3847, 0.7945, 0.0281], ["O", 0.0604, 0.212, 0.8137], ["Ca", 0.3348, 0.782, 0.6826], ["Hf", 0.2942, 0.6849, 0.136], ["O", 0.3381, 0.0741, 0.9044], ["O", 0.4794, 0.7065, 0.5611], ["Hf", 0.1888, 0.2497, 0.4814], ["O", 0.2789, 0.2536, 0.0621], ["O", 0.4878, 0.1203, 0.6636], ["Hf", 0.6264, 0.0976, 0.3211], ["O", 0.881, 0.1121, 0.7299], ["O", 0.3146, 0.0211, 0.1573], ["Hf", 0.4789, 0.3167, 0.3322], ["O", 0.5475, 0.4691, 0.4018], ["Ca", 0.2353, 0.9349, 0.9913], ["Hf", 0.0694, 0.7692, 0.8227], ["O", 0.8313, 0.2765, 0.5337], ["O", 0.7127, 0.5124, 0.1734], ["O", 0.638, 0.8252, 0.9957], ["O", 0.6968, 0.5421, 0.6039], ["Hf", 0.4951, 0.0347, 0.8187], ["Ca", 0.2336, 0.4144, 0.1552], ["O", 0.0698, 0.0448, 0.0463], ["O", 0.3714, 0.2796, 0.4628], ["O", 0.3061, 0.4809, 0.6382], ["O", 0.4204, 0.6346, 0.8084], ["Ca", 0.1554, 0.1532, 0.2047], ["Hf", 0.9557, 0.2499, 0.6524], ["O", 0.1418, 0.4279, 0.819], ["O", 0.0687, 0.4157, 0.0614], ["O", 0.4449, 0.432, 0.1986], ["Hf", 0.2906, 0.52, 0.8271], ["Ca", 0.0869, 0.6836, 0.3361], ["O", 0.4162, 0.665, 0.2595], ["Ca", 0.4758, 0.4411, 1.0], ["Hf", 0.8848, 0.1223, 0.1506], ["O", 0.97, 0.5319, 0.2521], ["O", 0.4913, 0.1968, 0.2119], ["O", 0.6591, 0.6888, 0.8084], ["Ca", 0.7815, 0.876, 0.8224], ["O", 0.3101, 0.935, 0.5559], ["O", 0.0794, 0.371, 0.5563], ["O", 0.1737, 0.6454, 0.7439], ["O", 0.7287, 0.1528, 0.182], ["O", 0.9069, 0.3771, 0.7557], ["O", 0.7338, 0.0406, 0.445], ["O", 0.6247, 0.2619, 0.3977], ["Ca", 0.5368, 0.8095, 0.1712], ["Hf", 0.5638, 0.5608, 0.2352], ["Ca", 0.4374, 0.3257, 0.6607], ["Hf", 0.966, 0.0827, 0.8954], ["O", 0.3833, 0.3765, 0.8462], ["O", 0.5466, 0.6138, 0.0514], ["O", 0.9725, 0.1903, 0.2775], ["O", 0.4782, 0.0471, 0.4019], ["O", 0.1656, 0.3199, 0.3195], ["O", 0.8816, 0.6915, 0.1203], ["O", 0.6593, 0.6955, 0.2895], ["O", 0.2093, 0.8051, 0.2222], ["O", 0.9816, 0.9137, 0.8629], ["Ca", 0.3832, 0.5792, 0.4683], ["Ca", 0.3051, 0.9313, 0.3354], ["Ca", 0.7508, 0.8643, 0.353], ["Hf", 0.3768, 0.085, 0.5322], ["O", 0.897, 0.9701, 0.247], ["O", 0.6587, 0.0139, 0.8008], ["O", 0.1988, 0.6118, 0.4717], ["O", 0.0063, 0.8885, 0.5423], ["O", 0.3082, 0.5477, 0.0076], ["O", 0.4644, 0.8703, 0.798], ["Ca", 0.9665, 0.3647, 0.36], ["Ca", 0.2435, 0.2379, 0.8429], ["O", 0.6212, 0.3187, 0.6457], ["O", 0.1631, 0.5894, 0.1837], ["Ca", 0.1403, 0.9987, 0.6307], ["Hf", 0.6945, 0.3891, 0.5058], ["Hf", 0.9984, 0.3658, 0.9096], ["Hf", 0.9125, 0.7563, 0.5628], ["O", 0.6223, 0.9535, 0.2316], ["O", 0.2648, 0.1799, 0.6401], ["O", 0.9222, 0.2273, 0.9973], ["O", 0.5345, 0.1225, 0.9678]]}, "run_times": ["r²SCAN and HSE06 on the channel's crystal in our DFT code (8 atoms): 26 s on 16 vCPUs (Intel Xeon).", "melt, quench and vibrations of the glass with PET-MAD, 6 runs (105 atoms): 2,150 to 2,675 s each on 4 vCPUs (AMD EPYC).", "r²SCAN relaxation of the glass in our DFT code, 6 runs (105 atoms): 153 to 1,442 s each on 16 vCPUs (AMD EPYC, Intel Xeon).", "levels of the glass in our DFT code, once with HSE06 and twice with dielectric-dependent PBE0, 6 runs (105 atoms): 426 to 1,017 s each on 16 vCPUs (AMD EPYC, Intel Xeon).", "melt and quench of the insulator on the channel with PET-MAD, 10 runs (219 atoms): 526 to 1,757 s each on 16 vCPUs (AMD EPYC, Intel Xeon).", "r²SCAN relaxation of the stack in our DFT code, 10 runs (219 atoms): 156 to 546 s each on 16 vCPUs (AMD EPYC, Intel Xeon)."]}